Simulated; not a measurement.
{"formula": "Pt2AuGe4", "space_group": "R-3m", "property": "relaxed structure and formation energy", "method": {"name": "r²SCAN", "program": "dft", "known_error": "On alloys and other crystals with few anions or none in our tests, it missed measured formation enthalpies by 0.05 eV per atom and volumes by 1.5% on average. Its competing phases and elements may have used any of our builds. Put on one zero, their energies agreed within 0.13 meV per atom in nine of ten, but about one magnetic run in fifty ended in another state."}, "notes": ["A learned potential took the relaxation's first steps, and DFT finished it. No distortion of lower symmetry was looked for, except any that an order of spins or orbitals brings, so the crystal may be unstable against one.", "The values with spin–orbit coupling rest on a further run, with no atom moved. All the others leave it out.", "The hull is built from a list of measured and predicted phases of these elements, in the same method. Most of those were relaxed by a learned potential and then loosely by DFT, which in a few left the potential's cell as it was.", "In our tests the cohesive energies of 22 transition metals missed by 0.4 eV per atom on average, and a compound carries its elements' errors in proportion.", "The states at the Fermi level are averaged over about 0.1 eV.", "A label such as Ge1 counts that element's sites, in the structure's order.", "The formation energy is relative to fcc Pt, fcc Au and diamond Ge."], "values": {"formation_energy_eV_per_atom": -0.23, "energy_above_hull_meV_per_atom": 61, "cohesive_energy_eV_per_atom": 4.56, "band_gap_eV": 0.0, "states_at_fermi_level_per_eV_per_atom": 0.32, "unenhanced_sommerfeld_coefficient_mJ_per_K2_per_mol_of_atoms": 0.76, "density_g_per_cm3": 11.31, "volume_Å3_per_atom": 18.41, "magnetic_order": "none", "formation_energy_with_spin_orbit_eV_per_atom": -0.223, "band_gap_with_spin_orbit_eV": 0.0, "states_at_fermi_level_with_spin_orbit_per_eV_per_atom": 0.3, "dimensions_of_bonding": 3, "is_polar": false, "nearest_neighbours_Å": {"Pt–Ge": 2.51, "Pt–Au": 2.72}, "neighbours": {"Pt": "7 Ge (3 at 2.51, 1 at 2.57 and 3 at 2.66 Å) and 1 Au at 2.72 Å", "Au": "2 Pt at 2.72 Å and 6 Ge at 2.80 Å", "Ge1": "4 Pt (3 at 2.51 and 1 at 2.57 Å) and 6 Ge (3 at 2.92 and 3 at 3.15 Å)", "Ge2": "3 Pt at 2.66 Å, 3 Au at 2.80 Å and 3 Ge at 3.15 Å"}, "lowest_mixture_of_other_formulas": [{"formula": "Pt2Ge3", "space_group": "Pnma", "share_of_atoms": 0.714, "formation_energy_eV_per_atom": -0.408, "structure_is_from": "the Materials Project"}, {"formula": "Au", "share_of_atoms": 0.143}, {"formula": "Ge", "share_of_atoms": 0.143}], "energy_above_that_mixture_meV_per_atom": 61}, "structure": {"cell": {"a": 4.095, "c": 26.62}, "sites": [["Pt", "6c", 0, 0, 0.1023], ["Au", "3a", 0, 0, 0], ["Ge", "6c", 0, 0, 0.1988], ["Ge", "6c", 0, 0, 0.3897]], "relaxed_in": "r²SCAN", "before_relaxation": {"source": "a guess, made by putting other elements into a known structure and scaling its cell", "space_group": "R-3m", "cell": {"a": 4.198, "c": 25.913}, "sites": [["Pt", "6c", 0, 0, 0.0984], ["Au", "3a", 0, 0, 0], ["Ge", "6c", 0, 0, 0.2013], ["Ge", "6c", 0, 0, 0.3844]]}}, "notes_on_the_results": {"notes": ["Another structure of this formula, one from Alexandria in space group C2/m, is level with the crystal, and has nearly the same volume.", "No lower state came from starting with parallel spins."]}, "run_times": {"relaxation_and_ground_state": ["The learned potential PET-MAD, first guess at the structure, which DFT may not use (7 atoms): 10 s on 4 vCPUs (AMD EPYC).", "r²SCAN single point, 5 runs (7 atoms): from 9 s (338 k-points, light settings) to 19 s (722 k-points) on 4 vCPUs (Intel Xeon), summing to 70 s.", "r²SCAN relaxation (7 atoms, 392 k-points, 4 steps): 17 s on 4 vCPUs (Intel Xeon).", "r²SCAN single point with band energies (7 atoms, 432 k-points, bands at 208 k-points): 6 s on 16 vCPUs (AMD EPYC).", "r²SCAN single point with density of states (7 atoms, 196 k-points, 1,568-point k-mesh for the density of states): 15 s on 4 vCPUs (Intel Xeon).", "r²SCAN+SOC single point with density of states (7 atoms, 196 k-points, 1,568-point k-mesh for the density of states): 15 s on 16 vCPUs (AMD EPYC).", "Together these used 13 vCPU-minutes."]}}